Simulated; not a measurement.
{"formula": "VO2Te", "space_group": "C2/m", "property": "orbital make-up of the electronic states", "method": {"name": "r²SCAN+U+rVV10 (U = 1 eV on V), with Löwdin's projections of the states", "program": "our DFT code", "known_error": "In our tests on eleven compounds of Cr to Ni, VASP's U, which acts on other orbitals than our DFT code's, gave the d states 1 to 9 points more of the valence edge, in one made the lowest empty state another band's, and moved the d states' centre up by up to 0.4 eV and the anion's p down by up to 0.6 in the five where those were compared, while another choice of orbitals often changes a share by 10 to 60% of itself."}, "notes": ["Our DFT code projects the states on free atoms' orbitals, made orthogonal by Löwdin's method, and our own script averages over energy, so counts and shares are approximate.", "A shell's centre is the mean energy of the middle 80% of its filled states, over all its element's atoms, and its marks are the means around their 10% and 90% points. Its count includes its share of the bonds, so a formally empty shell has one too.", "What a shell has below the lowest energy that is counted, as in the 2s bands of N, O and F, is left out, so its count can be short.", "Energies are from the Fermi level, and states are counted down to −12 eV, or −17 for Te 5s. A shell may have gaps between its marks, so its centre is a mean and needn't be a level. Weight in a distant band can pull a mark far out, and the centre too.", "The U lowers the filled states of the shell that it acts on and raises the empty ones, so these figures depend on its size.", "Densities of states are of both spins, and are converged to about 5%, except beside narrow peaks and in dips. Those at the Fermi level are averaged over about 0.1 eV, so beside a steep edge they take in its tail.", "The rest of the states lies in shells that aren't named, such as most elements' outer s, or in no orbital, as between the atoms. Most metals' empty p shells aren't projected on, so their neighbours' counts and shares take in part of that weight.", "These states are calculated without spin–orbit coupling, which would split Te 5p.", "The remaining notes are on the crystal's structure and ground state.", "r²SCAN+U+rVV10 can choose the wrong magnetic order, or give one to a crystal that really has none.", "A U can give moments to a compound with one d electron that really has none, as it does the metal SrVO₃, and VO₂, whose ions really pair.", "With a U, an order of the d orbitals can distort a crystal far more than it really does."], "caution": "The crystal's structure or ground state is in some doubt; see the notes after the results.", "values": {"filled_shells": {"V 3d": {"electrons_per_atom": 2.9, "centre_eV": -4.07, "lower_mark_eV": -6.4, "upper_mark_eV": -1.0}, "O 2p": {"electrons_per_atom": 4.9, "centre_eV": -4.48, "lower_mark_eV": -6.3, "upper_mark_eV": -2.5}, "Te 5s": {"electrons_per_atom": 1.9, "centre_eV": -11.12, "lower_mark_eV": -14.2, "upper_mark_eV": -5.1}, "Te 5p": {"electrons_per_atom": 3.7, "centre_eV": -2.81, "lower_mark_eV": -6.7, "upper_mark_eV": -0.4}}, "states_at_the_fermi_level_per_eV_per_atom": 0.3, "mean_states_per_eV_per_atom_in_ranges_from_the_fermi_level": {"−1.5 to 0 eV": 0.39, "−0.3 to 0 eV": 0.28, "0 to 0.3 eV": 0.33, "0 to 1.5 eV": 0.56}, "shares_at_the_fermi_level_percent": {"Te 5p": 66, "V 3d": 23, "O 2p": 5, "Te 5s": 2, "the rest": 3}, "states_at_the_fermi_level_per_eV_per_atom_of_its_element": {"V 3d": 0.28, "O 2p": 0.031, "Te 5s": 0.028, "Te 5p": 0.79}}, "structure": {"cell": {"a": 4.973, "b": 3.13, "c": 8.602, "beta": 106.71}, "sites": [["V", "2a", 0, 0, 0], ["O", "4i", 0.2698, 0, 0.8871], ["Te", "2d", 0, 0.5, 0.5]], "relaxed_in": "r²SCAN+U+rVV10 (U = 1 eV on V)", "starting_structure": "a calculated one from the Alexandria database"}, "ground_state": {"method": "r²SCAN+U+rVV10", "program": "our DFT code", "energy_above_hull_meV_per_atom": 303, "magnetic_order": "ferromagnetic", "kind_of_order_is_decided_in_this_method": false}, "notes_on_the_results": {"notes": ["Within 1.5 eV of the Fermi level the density of states, per eV and atom and averaged over about 0.1 eV, is highest (0.80) at +0.60 eV. Within 1.5 eV of the Fermi level it is lowest (0.25) at −0.70 eV.", "The remaining notes are on the crystal's structure and ground state.", "The crystal's relaxation moved far from the starting structure.", "The crystal's relaxation began in space group R-3m with 4 atoms in the primitive cell, and didn't keep that symmetry.", "The magnetic order is undecided, since the lowest states are too close to rank with confidence.", "The electrons with a U may settle in several states, and this is the lowest that a search found in this cell.", "The crystal comes out as a metal with its U, which suits insulators: a U favours moments, and an order of charges or orbitals that would open a gap can be missed."]}, "run_times": {"this_property": ["Our DFT code, r²SCAN+U+rVV10 single point with density of states (4 atoms, 14×14×14 k-mesh, 25×25×25 k-mesh for the density of states, spin-polarised): 73 s on 16 vCPUs (AMD EPYC)."]}}